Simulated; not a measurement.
{"formula": "CsInPu2Cl8", "space_group": "P2/m", "property": "relaxed structure and formation energy", "method": {"name": "r²SCAN+U (U = 1 eV on Pu)", "program": "dft", "known_error": "On 18 oxides and halides of Np and Pu in our tests, each left out of the fit of its elements' energies, it missed measured formation enthalpies by 0.04 eV per atom on average, but, partly against estimated enthalpies, it put some halides 0.05 to 0.27 too low."}, "notes": ["A learned potential took the relaxation's first steps, and DFT finished it. No distortion of lower symmetry was looked for, except any that an order of spins or orbitals brings, so the crystal may be unstable against one.", "The values with spin–orbit coupling rest on a further run, with no atom moved and the spins started along c. All the others leave it out.", "The hull is built from a list of measured and predicted phases of these elements, in the same method. Most of those were relaxed by a learned potential and then loosely by DFT, which in a few left the potential's cell as it was.", "The energies of the metals with a U, and of O₂, F₂ and Cl₂, each have a shift that is fitted to measured formation enthalpies.", "The density takes Pu's mass number as 244.", "A label such as Cl1 counts that element's sites, in the structure's order.", "The formation energy is relative to bcc Cs, tetragonal In, Pu's fitted energy and Cl₂'s fitted energy.", "Our list of phases has no other structure of this formula, so none was compared.", "The moments on plutonium are the spins alone, without the orbital moment, which opposes the spin and is usually as large or larger. The real moments on plutonium, and their order, may be quite different, or they may vanish. With five 5f electrons plutonium's real moment is about 1 μB at most, and with six it is zero, so a larger spin here doesn't mean a larger real moment.", "Plutonium has no stable isotope, so this crystal is radioactive.", "Its gap is called direct or indirect in the zone of the magnetic cell, which is twice as large as the crystal's primitive cell and folds its bands.", "The formation energy isn't corrected for spin–orbit coupling.", "In our tests on NpO₂ and PuO₂, the gap in r²SCAN+U was 0.9 to 1.4 eV too narrow (against the measured gaps in McCleskey et al., J. Appl. Phys. 113, 013515, 2013).", "With spin–orbit coupling a gap in r²SCAN+U is usually too narrow, so it needn't be nearer the real one than the gap without.", "r²SCAN+U can choose the wrong magnetic order, or give one to a crystal that really has none."], "caution": "Some of these results are doubtful; see the notes after them.", "structure": {"cell": {"a": 6.362, "b": 8.666, "c": 7.852, "beta": 90.45}, "sites": [["Cs", "1a", 0, 0, 0], ["In", "1b", 0, 0.5, 0], ["Pu", "2l", 0.5, 0.2542, 0.5], ["Cl", "2m", 0.2682, 0, 0.6132], ["Cl", "2n", 0.2625, 0.5, 0.6237], ["Cl", "4o", 0.2824, 0.2682, 0.2085]], "relaxed_in": "r²SCAN+U (U = 1 eV on Pu)", "before_relaxation": {"source": "a calculated one from the Alexandria database", "space_group": "P2/m", "cell": {"a": 6.951, "b": 8.62, "c": 7.495, "beta": 92.3}, "sites": [["Cs", "1a", 0, 0, 0], ["In", "1b", 0, 0.5, 0], ["Pu", "2l", 0.5, 0.254, 0.5], ["Cl", "2m", 0.2901, 0, 0.6177], ["Cl", "2n", 0.2863, 0.5, 0.6274], ["Cl", "4o", 0.2839, 0.2684, 0.1995]]}}, "values": {"formation_energy_eV_per_atom": -2.127, "energy_above_hull_meV_per_atom": 73, "band_gap_eV": 2.02, "gap_is_direct": true, "least_direct_gap_eV": 2.02, "density_g_per_cm3": 3.91, "volume_Å3_per_atom": 36.07, "magnetic_order": "antiferromagnetic", "kind_of_order_is_decided_in_this_method": true, "net_moment_μB_per_formula_unit": 0.0, "band_gap_with_spin_orbit_eV": 1.82, "dimensions_of_bonding": 3, "is_polar": false, "nearest_neighbours_Å": {"Pu–Cl": 2.67, "In–Cl": 3.15, "Cs–Cl": 3.36}, "neighbours": {"Cs": "6 Cl (4 at 3.36 and 2 at 3.50 Å) [CsCl₆ octahedron, angles 81 to 99°]", "In": "6 Cl (4 at 3.15 and 2 at 3.41 Å) [InCl₆ octahedron, angles 79 to 101°]", "Pu": "6 Cl (2 at 2.67, 2 at 2.79 and 2 at 2.80 Å) [PuCl₆ octahedron, angles 76 to 102°]", "Cl1": "2 Pu at 2.80 Å (104° apart) and 1 Cs at 3.50 Å", "Cl2": "2 Pu at 2.79 Å (100° apart) and 1 In at 3.41 Å", "Cl3": "1 Pu at 2.67 Å, 1 In at 3.15 Å and 1 Cs at 3.36 Å"}, "lowest_mixture_of_other_formulas": [{"formula": "PuCl3", "space_group": "P6_3/m", "share_of_atoms": 0.389, "formation_energy_eV_per_atom": -2.461, "structure_is_from": "the Materials Project"}, {"formula": "In2PuCl5", "space_group": "Pnma", "share_of_atoms": 0.333, "formation_energy_eV_per_atom": -1.728, "structure_is_from": "Alexandria"}, {"formula": "Cs3PuCl6", "space_group": "C2/c", "share_of_atoms": 0.278, "formation_energy_eV_per_atom": -2.399, "structure_is_by_analogy": true}], "energy_above_that_mixture_meV_per_atom": 73}, "notes_on_the_results": {"notes": ["Through its 6 Cl, In shares corners with 8 Pu. Through its 6 Cl, Pu shares edges with 2 Pu, and corners with 4 In. That count leaves out Cs.", "Occupations of the f shells' natural orbitals, out of 1 for each spin, with U = 1 eV on Pu: Pu, majority 1.00, 0.99 × 4, 0.09, 0.06 and minority 0.05, 0.04, 0.03, 0.02, 0.01 × 2, 0.00. These 5f orbitals are found without spin–orbit coupling, which would mix them, so the real states are combinations of them.", "The electrons with a U may settle in several states, and this is the lowest that a search found in this cell."]}, "run_times": {"relaxation_and_ground_state": ["The learned potential PET-OMat, first guess at the structure, which DFT may not use (12 atoms): 9 s on 4 vCPUs (Intel Xeon).", "r²SCAN+U single point, 25 runs (spin-polarised): from 58 s (12 atoms, 16 k-points, light settings) to 2.8 min (12 atoms, 48 k-points, light settings) on 4 vCPUs (Intel Xeon), summing to 38 min.", "r²SCAN+U single point, 3 runs (24 atoms, 24 k-points, spin-polarised, light settings): 50 to 55 s each on 16 vCPUs (Intel Xeon), summing to 2.7 min.", "r²SCAN+U search for the lowest filling of the orbitals, 2 runs (spin-polarised, light settings): 37 s (12 atoms, 8 k-points) and 94 s (24 atoms, 6 k-points) on 4 vCPUs (Intel Xeon).", "r²SCAN+U relaxation, 7 runs (spin-polarised): from 44 s (12 atoms, 96 k-points, 2 steps) to 7.3 min (12 atoms, 24 k-points, 21 steps) on 16 vCPUs, summing to 23 min.", "r²SCAN+U single point with band energies, 3 runs (24 atoms, spin-polarised): from 65 s (8 k-points, bands at 12 k-points) to 3.1 min (48 k-points, bands at 26 k-points) on 16 vCPUs (Intel Xeon), summing to 6.7 min.", "r²SCAN+U+SOC single point with band energies (24 atoms, 8 k-points, bands at 12 k-points): 11 min on 16 vCPUs (Intel Xeon).", "r²SCAN+U+SOC single point with band energies (24 atoms, 8 k-points, with a search for the band edges over many further k-points): 32 min on 32 vCPUs (Intel Xeon).", "Together these used 31 vCPU-hours."]}}